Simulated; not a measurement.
{"formula": "Na2YAcSe4", "space_group": "P2/m", "property": "band gap", "method": {"name": "HSE06, without phonons or spin–orbit coupling, but for the values that name the coupling", "program": "dft", "known_error": "In our tests on 150 semiconductors to which it gave 1 to 4 eV, HSE06 missed the measured gap by 0.3 eV on average, and was up to about 1 eV too narrow in ionic ones."}, "notes": ["HSE06's band edges were sought on its k-mesh, at points where the ground state's bands lie at or near their edges, and where its own levels pointed to a narrower gap. So a place that symmetry doesn't fix is usually taken from those bands, and is only rough.", "The change that spin–orbit coupling makes to the gap is from HSE06 made self-consistent with it.", "In our tests on 16 gaps under 4 eV, HSE06 with the coupling was 0.2 eV narrower than measured on average, and it can be 1 eV narrower in an ionic crystal.", "Coordinates of k are in the reciprocal axes of the conventional cell."], "values": {"band_gap_eV": 2.84, "gap_type": "indirect", "valence_top_at": "near k = (0, 0.12, 0)", "conduction_bottom_at": "zone-boundary point k = (0.5, 0.5, −0.5)", "least_direct_gap_eV": 2.9, "least_direct_gap_at": "Γ", "band_gap_with_spin_orbit_eV": 2.71, "least_direct_gap_with_spin_orbit_eV": 2.74}, "structure": {"cell": {"a": 7.32, "b": 4.298, "c": 7.47, "beta": 109.84}, "sites": [["Na", "1a", 0, 0, 0], ["Na", "1f", 0, 0.5, 0.5], ["Y", "1e", 0.5, 0.5, 0], ["Ac", "1g", 0.5, 0, 0.5], ["Se", "2m", 0.2638, 0, 0.7704], ["Se", "2n", 0.2552, 0.5, 0.233]], "relaxed_in": "r²SCAN+rVV10", "starting_structure": "a calculated one from the Alexandria database"}, "ground_state": {"method": "r²SCAN+rVV10", "program": "dft", "energy_above_hull_meV_per_atom": 24, "band_gap_eV": 2.4, "band_gap_with_spin_orbit_eV": 2.28, "magnetic_order": "none"}, "run_times": {"this_property": ["HSE06 single point with band energies, 2 runs (8 atoms): 14 s (16 k-points, bands at 1 k-point) and 24 s (48 k-points, bands at 6 k-points) on 16 vCPUs.", "HSE06+SOC single point with band energies (8 atoms, 16 k-points, bands at 1 k-point): 4.0 min on 32 vCPUs (Intel Xeon).", "Together these used 2.3 vCPU-hours."]}}